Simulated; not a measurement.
{"guest": "C", "face": "CoSi₂(111)", "about": "C on the face and between the atoms under it. That bears on whether it gathers at the face of a growing film of CoSi2, or is buried in it. The face was cut from the crystal with a = 5.35 Å, with Si outermost. ", "coverage": "1 C atom in the cell, or 2.0 on each nm²", "method": "Plane-wave PAW DFT in VASP 6.6.1, with its usual datasets at 450 eV. rev-vdW-DF2 made the structures, from the proposals of the learned potential PET-MAD. RPBE, BEEF-vdW and r²SCAN+rVV10 are single points on those, with all lengths scaled to each one's own lattice. The face is an ideal one, in a small cell with no other defect, and energies are electronic unless they say otherwise. The slab is Co16Si32, 10.7 Å thick with its lowest 12 atoms held, in a cell of 0.50 nm² by 24.3 Å. Its k-mesh is 3×3 for structures and 5×5 for energies, which are extrapolated from a Gaussian smearing of 0.2 eV, and have a dipole correction. The slab's runs have no spin, and each state was tested for a magnet from one start in rev-vdW-DF2. Against rev-vdW-DF2's, lengths are +0.7% in RPBE, +0.2% in BEEF-vdW, -0.7% in r²SCAN+rVV10. A depth is measured from the surface that a ball of radius 4 Å traces as it rolls over the film's nuclei. An atom is on the face where that is negative, shallow down to 2.58 Å, and deep from there to 5.16 Å.", "search": "PET-MAD relaxed 94 starts of the atom, on the face and under it, and found 20 minima that leave the other atoms on their sites. DFT relaxed the lowest few of each zone, and also started in up to three shallow holes where PET-MAD has no minimum. A zone's state is the lowest that ended there. Any structure in which whole planes of the film had slid was set aside, even if lower, since these values are for the unfaulted film. PET-MAD then tried 96 bands between near minima, and 48 pushes of the atom. A top is the highest saddle that DFT converged on the lowest route that was found between two states, and was followed down on both sides. A route may begin at any site on the face whose depth is less than −0.8 Å, since moves along the face are taken to be easier. A lower state or route may exist, and a hop this near the face needn't have the bulk's barrier. Last, as a test, each buried state with a film atom over 0.6 Å off its clean site was shaken at random, by about 0.08 Å an atom, and relaxed again. One such shake can miss an unstable state.", "known_errors": ["Our check against measurements, mostly quoted ones, had only lone atoms in pure metals, with no halogen and only two on a lattice site. It added the interstitials' zero-point energies. For the deepest H's energy against the enthalpy of solution in the bulk, in 14 cases (H), rev-vdW-DF2 was off by a mean 0.11 eV (24% of their mean size), and by 21% in the changes between them, which met our mark. The first figure is 42% in RPBE, 52% in BEEF-vdW and 23% in r²SCAN+rVV10. For the face's state against the deepest, beside the enthalpy of segregation, in 15 cases (C, S, Si and H), rev-vdW-DF2 was off by a mean 0.29 eV (23% of their mean size), and by 56% in the changes between them, which missed our mark. The first figure is 25% in RPBE, 25% in BEEF-vdW and 30% in r²SCAN+rVV10. Those on a lattice site were off by 0.70 eV (50%) and 0.75 eV (79%), against measurements that we had marked beforehand as weak.", "For the barriers against measured ones, most of which are of diffusion in the bulk and were set beside the inner hop's, in 15 cases (C, H, N and O), rev-vdW-DF2 was off by a mean 0.24 eV (18% of their mean size), and by 34% in the changes between them, which missed our mark. The first figure is 17% in RPBE, 19% in BEEF-vdW and 19% in r²SCAN+rVV10.", "In random samples, the differences between a case's states and tops moved by a mean 0.01 eV (1% of their mean size) and at most 0.10 eV, in 174 cases, with two more k-points each way in rev-vdW-DF2. Lone atoms' formation energies then moved by a mean 0.01 eV (1% of their mean size) and at most 0.14 eV, in 171 cases. The Bader charges' grid wasn't tested.", "Our DFT code, a second code with its own datasets, differed on the energies between states and tops by a mean 0.02 eV (1% of their mean size) and at most 0.14 eV, in 122 cases, and in r²SCAN+rVV10 by a mean 0.02 eV (1% of their mean size) and at most 0.15 eV, in 122 cases. It didn't repeat the formation energies.", "On lattice sites, a larger slab moved those differences in rev-vdW-DF2 by a mean 0.11 eV (13% of their mean size) and at most 0.53 eV, in 18 cases, and the formation energies by a mean 0.09 eV (5% of their mean size) and at most 0.59 eV, in 20 cases.", "Between the atoms, a larger slab moved those differences in rev-vdW-DF2 by a mean 0.08 eV (4% of their mean size) and at most 0.37 eV, in 9 cases, and the formation energies by a mean 0.05 eV (4% of their mean size) and at most 0.20 eV, in 9 cases.", "With three times the starts, on the same potential, 1 of 119 states and 1 of 15 tops were new or over 0.05 eV lower."], "states": {"on the face": {"formation_energy_eV": {"from": "CH4 less 2 H2, in the gas", "rev-vdW-DF2": 3.23, "RPBE": 3.51, "BEEF-vdW": 3.27, "r²SCAN+rVV10": 3.47, "range": "0.28 eV, 8% of their mean size", "signs": "agree"}, "in_rev-vdW-DF2": {"depth_Å": -0.52, "height_over_the_clean_face's_outermost_atoms_Å": 0.19, "nearest_neighbours_Å": {"Si": [1.86, 1.97, 1.98], "Co": [1.94, 2.13]}, "bader_charge_e": -1.95, "largest_move_of_a_film_atom_Å": 0.53, "strain_energy_of_the_film_without_its_guests_on_the_structures_mesh_eV": 1.3, "wavenumbers_cm-1": "402 481 644", "it_and_its_neighbours_Å": "C 0.00 0.00 0.19; Si -1.75 0.62 0.22; Co 0.35 1.70 -0.68; Si 0.57 -0.73 -1.55; Si 1.98 0.17 0.29; Co -1.28 -1.55 -0.51"}}, "shallow": {"formation_energy_eV": {"from": "CH4 less 2 H2, in the gas", "rev-vdW-DF2": 2.93, "RPBE": 3.26, "BEEF-vdW": 3.03, "r²SCAN+rVV10": 3.2, "range": "0.33 eV, 11% of their mean size", "signs": "agree"}, "energy_over_that_on_the_face_eV": {"rev-vdW-DF2": -0.31, "RPBE": -0.25, "BEEF-vdW": -0.24, "r²SCAN+rVV10": -0.27, "range": "0.07 eV, 26% of their mean size", "signs": "agree"}, "in_rev-vdW-DF2": {"depth_Å": 0.02, "height_over_the_clean_face's_outermost_atoms_Å": -0.27, "nearest_neighbours_Å": {"Co": [1.82, 1.94], "Si": [1.83, 1.94]}, "bader_charge_e": -1.54, "largest_move_of_a_film_atom_Å": 1.13, "strain_energy_of_the_film_without_its_guests_on_the_structures_mesh_eV": 1.32, "wavenumbers_cm-1": "314 540 806", "it_and_its_neighbours_Å": "C 0.00 0.00 -0.27; Co -0.61 -1.67 -0.63; Si -0.77 1.33 0.72; Si 1.36 -0.62 -1.49; Co 1.17 1.51 -0.61"}}, "deep": {"formation_energy_eV": {"from": "CH4 less 2 H2, in the gas", "rev-vdW-DF2": 3.74, "RPBE": 4.1, "BEEF-vdW": 3.91, "r²SCAN+rVV10": 4.14, "range": "0.40 eV, 10% of their mean size", "signs": "agree"}, "energy_over_that_on_the_face_eV": {"rev-vdW-DF2": 0.5, "RPBE": 0.59, "BEEF-vdW": 0.64, "r²SCAN+rVV10": 0.67, "range": "0.17 eV, 28% of their mean size", "signs": "agree"}, "in_rev-vdW-DF2": {"depth_Å": 4.82, "height_over_the_clean_face's_outermost_atoms_Å": -5.25, "nearest_neighbours_Å": {"Si": [1.79, 1.79], "Co": [1.82, 1.83]}, "bader_charge_e": -1.75, "largest_move_of_a_film_atom_Å": 0.62, "strain_energy_of_the_film_without_its_guests_on_the_structures_mesh_eV": 1.27, "wavenumbers_cm-1": "305 747 950", "it_and_its_neighbours_Å": "C 0.00 0.00 -5.25; Si -1.25 0.72 -4.19; Si 1.26 -0.73 -6.28; Co -0.81 0.47 -6.81; Co 0.83 -0.48 -3.70"}}}, "barriers": {"rates": "By transition-state theory for one atom, at kT/h over the highest in free energy of the top and the two states, with no tunnelling or count of equivalent paths. Only that atom vibrates, harmonically and as in rev-vdW-DF2, with modes under 50 cm⁻¹ raised to that. At a top it has the two modes across its own motion.", "°C": [200, 300, 400], "from the face to the shallow state": {"route": "PET-MAD's route has 1 saddle. DFT tried the tops of 3 routes.", "inward": {"barrier_eV": {"rev-vdW-DF2": 0.04, "RPBE": 0.06, "BEEF-vdW": 0.08, "r²SCAN+rVV10": 0.02, "range": "0.06 eV, of values near zero"}, "rev-vdW-DF2_zero_point_change_to_the_top_eV": -0.02, "rev-vdW-DF2_prefactor_at_300_°C_per_s": "7.5e+12", "log10_rate_constant_per_s": {"rev-vdW-DF2": [12.6, 12.7, 12.7], "RPBE": [12.5, 12.6, 12.7], "BEEF-vdW": [12.2, 12.3, 12.5], "r²SCAN+rVV10": [12.9, 12.9, 12.9], "range": [0.7, 0.6, 0.4]}}, "outward": {"barrier_eV": {"rev-vdW-DF2": 0.35, "RPBE": 0.31, "BEEF-vdW": 0.32, "r²SCAN+rVV10": 0.29, "range": "0.06 eV, 19% of their mean size"}, "rev-vdW-DF2_zero_point_change_to_the_top_eV": -0.03, "rev-vdW-DF2_prefactor_at_300_°C_per_s": "7.4e+12", "log10_rate_constant_per_s": {"rev-vdW-DF2": [9.4, 10.1, 10.5], "RPBE": [9.9, 10.4, 10.8], "BEEF-vdW": [9.7, 10.3, 10.7], "r²SCAN+rVV10": [10.1, 10.6, 11.0], "range": [0.7, 0.5, 0.5]}}, "top_in_rev-vdW-DF2": {"depth_Å": -0.52, "height_over_the_clean_face's_outermost_atoms_Å": 0.09, "nearest_neighbours_Å": {"Si": [1.82, 1.93], "Co": [1.88, 2.02]}, "bader_charge_e": -1.77, "largest_move_of_a_film_atom_Å": 0.49, "strain_energy_of_the_film_without_its_guests_on_the_structures_mesh_eV": 0.99, "wavenumbers_cm-1": "488 647", "it_and_its_neighbours_Å": "C 0.00 0.00 0.09; Si -1.40 1.15 0.27; Co -1.19 -1.26 -0.63; Si 0.97 -0.25 -1.56; Co 0.73 1.79 -0.50"}, "minima_on_its_two_sides_in_rev-vdW-DF2": {"outer": {"is": "on the face", "depth_Å": -0.51, "eV_against_the_top_on_the_structures_mesh": -0.07}, "inner": {"is": "shallow", "depth_Å": 0.01, "eV_against_the_top_on_the_structures_mesh": -0.35}}}, "from the shallow state to the deep state": {"route": "PET-MAD's route has 11 saddles, of which DFT tried the highest 4. DFT tried the tops of 3 routes.", "inward": {"barrier_eV": {"rev-vdW-DF2": 1.51, "RPBE": 1.5, "BEEF-vdW": 1.48, "r²SCAN+rVV10": 1.75, "range": "0.27 eV, 17% of their mean size"}, "rev-vdW-DF2_zero_point_change_to_the_top_eV": -0.03, "rev-vdW-DF2_prefactor_at_300_°C_per_s": "7.3e+12", "log10_rate_constant_per_s": {"rev-vdW-DF2": [-3.0, -0.2, 1.8], "RPBE": [-2.8, 0.0, 1.9], "BEEF-vdW": [-2.6, 0.1, 2.0], "r²SCAN+rVV10": [-5.5, -2.3, 0.0], "range": [2.9, 2.4, 2.0]}}, "outward": {"barrier_eV": {"rev-vdW-DF2": 0.7, "RPBE": 0.66, "BEEF-vdW": 0.6, "r²SCAN+rVV10": 0.81, "range": "0.21 eV, 30% of their mean size"}, "rev-vdW-DF2_zero_point_change_to_the_top_eV": -0.05, "rev-vdW-DF2_prefactor_at_300_°C_per_s": "8.6e+12", "log10_rate_constant_per_s": {"rev-vdW-DF2": [5.9, 7.2, 8.1], "RPBE": [6.4, 7.6, 8.4], "BEEF-vdW": [7.0, 8.1, 8.9], "r²SCAN+rVV10": [4.8, 6.3, 7.3], "range": [2.2, 1.8, 1.6]}}, "top_in_rev-vdW-DF2": {"depth_Å": 4.15, "height_over_the_clean_face's_outermost_atoms_Å": -4.57, "nearest_neighbours_Å": {"Si": [1.8, 1.9, 1.95], "Co": [1.87]}, "bader_charge_e": -2.06, "largest_move_of_a_film_atom_Å": 0.59, "strain_energy_of_the_film_without_its_guests_on_the_structures_mesh_eV": 2.12, "wavenumbers_cm-1": "444 763", "it_and_its_neighbours_Å": "C 0.00 0.00 -4.57; Si -1.30 1.24 -4.55; Co 1.59 -0.11 -3.59; Si 1.09 -0.21 -6.11; Si -0.86 -1.11 -3.22"}, "minima_on_its_two_sides_in_rev-vdW-DF2": {"outer": {"is": "with one of the film's atoms moved by over 1.5 Å", "depth_Å": 3.37, "eV_against_the_top_on_the_structures_mesh": -0.81}, "inner": {"is": "deep", "depth_Å": 4.36, "eV_against_the_top_on_the_structures_mesh": -0.02}}}}, "doubts": ["Some of these results are doubtful; see the notes after them."], "notes_on_the_results": {"doubts": ["The deep state has a whole plane of the film shifted sideways by 0.3 Å, so its energy may depend on the slab's size.", "The deep state isn't the lowest that was found. A structure with one of the film's atoms moved by over 1.5 Å lies 0.09 eV lower, in rev-vdW-DF2 on the structures' mesh, and such structures weren't sought for themselves."]}, "run_times": ["rev-vdW-DF2 single points on a crystal at several volumes in VASP (3 atoms): 390 s on 16 vCPUs (AMD EPYC).", "RPBE single points on a crystal at several volumes in VASP (3 atoms): 37 s on 16 vCPUs (AMD EPYC).", "BEEF-vdW single points on a crystal at several volumes in VASP (3 atoms): 445 s on 16 vCPUs (AMD EPYC).", "r²SCAN+rVV10 single points on a crystal at several volumes in VASP (3 atoms): 148 s on 16 vCPUs (AMD EPYC).", "a search with the learned potential PET-MAD, 10 runs (48 to 49 atoms): 22 to 5,585 s each on 16 vCPUs (AMD EPYC, Intel Xeon).", "rev-vdW-DF2 relaxation of a slab in VASP, with the learned potential PET-MAD choosing the steps, 22 runs (48 to 49 atoms): 241 to 1,127 s each on 16 vCPUs (AMD EPYC).", "rev-vdW-DF2 single point on a slab in VASP, with Bader's charges by critic2, 9 runs (48 to 49 atoms): 265 to 617 s each on 16 vCPUs (AMD EPYC, Intel Xeon).", "RPBE, BEEF-vdW and r²SCAN+rVV10 single points on a slab in VASP, 8 runs (48 to 49 atoms): 1,277 to 2,922 s each on 16 vCPUs (AMD EPYC, Intel Xeon).", "rev-vdW-DF2 test for spin in VASP (48 atoms): 543 s on 16 vCPUs (Intel Xeon).", "rev-vdW-DF2 test for spin, force constants of a guest, and single point without it in VASP, 7 runs (49 atoms): 984 to 1,547 s each on 16 vCPUs (AMD EPYC, Intel Xeon).", "rev-vdW-DF2 search for a saddle in VASP, with the learned potential PET-MAD choosing the steps, 13 runs (49 atoms): 369 to 1,270 s each on 16 vCPUs (AMD EPYC, Intel Xeon).", "rev-vdW-DF2 relaxations from a saddle's two sides in VASP, with the learned potential PET-MAD choosing the steps, 3 runs (49 atoms): 733 to 1,053 s each on 16 vCPUs (AMD EPYC, Intel Xeon).", "rev-vdW-DF2 relaxation of a molecule, and its single points in four functionals, in VASP, 2 runs (2 to 5 atoms): 132 to 153 s each on 16 vCPUs (AMD EPYC)."]}